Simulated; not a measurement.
{"material": "amorphous SiO₂/largely crystalline HfO₂ with an oxide layer of 75% Sr and 25% Ga", "family": "dipole layers between amorphous silica and largely crystalline hafnia", "design": {"dopant": "Sr", "codopant": "Ga", "share": 25}, "added_cations_1e14_per_cm2": {"Ga": 1.81, "Sr": 5.44}, "method": "Learned potentials made this structure. NEP89 quenched the two films, and PET-MAD relaxed them, and then, with every mass set to 25 u, melted the middle of the stack at 5000 K, held it at 3200 K for 4.5 ps, cooled it to 1400 K in 9 ps and then to 100 K, and relaxed it. r²SCAN at 500 eV (PAW, Γ point, dipole correction) then relaxed it for up to 12 steps, towards 0.12 eV/Å. Atoms tagged 0 stayed where the potentials put them, and those tagged 2 moved as one body. The undoped stacks' and crystalline oxides' values were calculated beforehand in the DFT code, with the same PAW files. A threshold shift is the vacuum step of a blank, which is the same stack with a layer of HfO₂, less this stack's.", "check_against_measurements": "This method missed its check: for six elements, differences between mean shifts were 0.32 V off, where 0.25 was allowed and predicting no change gives 0.44. That supports a large change's direction, and not its size. The other quantities are unchecked. No measured shift was compared for Ga. Measured with Sr alone, in other stacks: the most negative of five caps of unknown dose (Kirsch et al., Applied Physics Letters, 2008), whose shifts were 0.25 to 0.6 V in size (Sivasubramani et al., VLSI Symposium 2007).", "limits": "There is no silicon channel, gate metal or fixed charge, and the layer was put at the interface by hand. The potentials have no explicit long-range electrostatics. PET-MAD's energies favour large dipoles more than r²SCAN's do, so it probably exaggerates differences between layers. The slab's free faces can set its gap. The melt's height is fixed by an assumed volume for each oxide, which the added thickness mostly repeats.", "note": "This is one small glass. Its step scatters from glass to glass by 0.6 to 1.2 V, depending on the layer, so only the mean of many is a prediction. A state's shares are as the DFT code divides it among the atoms, and another division would give other shares.", "zero_of_the_shifts": "The blank only adds HfO₂ to HfO₂, which should shift nothing, yet its vacuum step lies 0.26 ± 0.05 V from that of the stack with no layer, for an unknown cause. So the zero of these shifts is unsure by about that much, and those from the blank were mostly more negative than the measured ones.", "threshold_shift_of_all_cells_V": {"mean": -0.777, "standard_error": 0.074, "cells": 128, "mean_from_the_stack_with_no_layer": -0.512}, "r2SCAN": {"vacuum_step_hafnia_less_silica_eV": -1.22, "slab_gap_eV": 3.887, "highest_filled_state_shares": {"O": 0.95, "Si": 0.03, "Hf": 0.0, "Ga": 0.0, "Sr": 0.02}, "lowest_empty_state_shares": {"O": 0.58, "Si": 0.03, "Hf": 0.18, "Ga": 0.1, "Sr": 0.11}, "threshold_shift_V": -1.165, "largest_force_left_eV_per_angstrom": 0.659, "dopants": {"Ga": {"effective_coordination_number": 4.45, "oxygen_bond_angstrom": 1.923, "share_of_its_oxygens_on_Si": 0.25, "share_of_its_oxygens_on_Hf": 0.62}, "Sr": {"effective_coordination_number": 4.85, "oxygen_bond_angstrom": 2.559, "share_of_its_oxygens_on_Si": 0.59, "share_of_its_oxygens_on_Hf": 0.45}}, "Si_O_Si_bridges": 43, "oxygens_on_one_Si": 10, "O_O_bonds": 0}, "structure_from_the_learned_potentials": {"cell_angstrom": [10.5, 10.5, 29.0], "elements": "O Si Si Si O O O Si O O O Si Si O Si O Si Si Si O Si O O Si O O O Si Si O O O O O Si O O Si O O Si O O O O Si O O Si O O O O Si O Si O O O Si Si O O Si O O O O O O O O Hf O O Hf O O O O Hf O O Hf Hf O Hf O O O Hf O Hf O O O O O Hf O Hf O O O Hf O O Hf O O Hf Hf O O Hf O O O O Hf Hf O O O O Hf O Hf O O Hf O O O Hf O O O Hf O Hf O O Hf O Ga O Sr O Sr Sr O Ga O Sr O O O Sr O Sr", "tags": "11100011111001000110111001011001110001011000001100101011000001110010000121212211121221122211111221212111221211112122221122111122221211222222112111111111111111111", "positions_angstrom": [[10.312, 4.519, 13.387], [2.867, 3.995, 11.191], [6.742, 6.904, 9.088], [1.159, 3.825, 5.993], [6.919, 7.622, 6.008], [6.469, 1.469, 6.23], [9.891, 4.294, 9.946], [9.022, 0.933, 11.589], [7.392, 9.948, 14.255], [9.799, 0.919, 10.154], [5.068, 9.298, 10.76], [8.874, 3.632, 6.318], [10.361, 4.846, 8.493], [3.666, 3.913, 12.616], [3.841, 4.795, 5.796], [1.033, 4.197, 7.579], [7.846, 0.888, 6.907], [7.043, 1.465, 9.707], [4.436, 0.033, 9.96], [4.77, 3.497, 5.397], [8.264, 4.367, 10.189], [7.456, 0.877, 11.157], [9.082, 7.833, 13.752], [8.081, 8.376, 6.892], [1.217, 0.791, 8.229], [9.307, 2.263, 12.465], [1.856, 8.238, 7.41], [2.186, 1.096, 11.642], [0.469, 0.022, 9.456], [8.982, 2.022, 6.611], [10.392, 9.069, 8.862], [1.984, 5.312, 11.106], [5.962, 6.962, 10.493], [4.859, 7.37, 12.748], [2.26, 1.358, 7.127], [3.602, 4.779, 7.396], [3.718, 9.927, 8.62], [6.053, 9.985, 15.241], [2.317, 4.683, 5.204], [7.481, 3.032, 9.767], [8.938, 3.778, 13.033], [7.567, 8.204, 8.452], [1.594, 2.268, 5.978], [10.159, 4.002, 5.366], [4.715, 6.122, 5.475], [6.066, 3.047, 6.28], [1.94, 0.989, 13.218], [5.5, 1.141, 9.461], [0.318, 7.854, 7.886], [0.245, 6.421, 8.659], [9.317, 10.109, 12.472], [8.157, 9.908, 6.351], [1.877, 2.632, 11.151], [4.162, 3.597, 8.338], [6.4, 8.833, 16.313], [5.711, 8.111, 11.599], [7.372, 3.883, 5.756], [3.384, 2.216, 7.939], [7.768, 0.681, 8.493], [3.17, 9.232, 7.244], [5.41, 7.195, 6.485], [3.962, 3.893, 9.907], [7.753, 5.698, 9.442], [8.256, 9.064, 13.169], [5.585, 6.609, 8.0], [2.811, 0.039, 6.35], [1.437, 10.373, 10.755], [9.612, 7.793, 6.765], [8.996, 4.578, 7.641], [4.389, 8.449, 6.553], [5.712, 3.369, 7.852], [7.187, 8.543, 12.077], [4.213, 0.003, 23.367], [1.759, 8.844, 20.089], [5.686, 0.004, 21.982], [3.246, 0.047, 19.579], [2.921, 8.76, 23.74], [8.206, 7.002, 21.788], [4.604, 9.504, 14.634], [6.93, 8.742, 20.136], [0.748, 1.778, 18.044], [8.209, 3.503, 21.789], [9.316, 8.451, 19.282], [4.214, 3.504, 23.37], [6.798, 5.256, 22.274], [4.268, 8.755, 19.857], [0.515, 5.07, 18.319], [5.681, 7.004, 21.98], [0.114, 1.753, 23.79], [0.114, 8.755, 23.793], [5.512, 1.74, 17.672], [7.114, 2.999, 17.9], [8.093, 3.576, 19.537], [7.489, 1.754, 20.217], [1.734, 5.236, 20.138], [2.96, 0.004, 21.782], [5.361, 8.752, 23.795], [1.82, 1.723, 20.081], [9.465, 3.503, 23.37], [9.374, 5.459, 19.375], [1.547, 5.258, 22.268], [5.063, 6.177, 15.234], [1.888, 0.013, 18.004], [4.074, 5.21, 19.109], [1.551, 1.755, 22.267], [0.43, 7.007, 21.977], [6.966, 7.068, 18.055], [6.801, 1.754, 22.275], [2.488, 5.377, 16.272], [9.81, 3.2, 18.424], [5.686, 8.741, 18.258], [8.002, 6.898, 19.688], [5.685, 3.504, 21.983], [6.955, 5.161, 20.176], [1.55, 8.756, 22.266], [0.434, 0.005, 21.977], [0.112, 5.255, 23.793], [5.359, 5.255, 23.796], [4.377, 1.911, 19.478], [3.133, 3.515, 19.704], [9.463, 7.004, 23.37], [8.212, 10.498, 21.79], [4.56, 3.368, 16.953], [9.871, 0.348, 18.619], [1.878, 3.501, 18.137], [8.205, 10.389, 19.666], [2.958, 3.506, 21.786], [9.468, 0.001, 23.369], [8.172, 5.256, 23.744], [8.174, 1.756, 23.745], [0.524, 8.99, 18.427], [2.918, 5.26, 23.739], [4.437, 10.42, 17.878], [6.918, 0.07, 18.244], [6.799, 8.754, 22.273], [2.954, 7.013, 21.784], [0.433, 3.506, 21.978], [2.922, 1.757, 23.739], [4.21, 7.006, 23.368], [5.362, 1.754, 23.796], [3.101, 7.05, 19.558], [0.556, 1.77, 16.097], [8.172, 8.753, 23.746], [4.3, 5.378, 16.937], [8.104, 4.589, 11.803], [1.378, 6.926, 16.142], [3.688, 0.827, 11.127], [8.476, 7.352, 16.041], [7.849, 3.712, 14.208], [1.763, 3.321, 14.257], [5.739, 4.901, 13.157], [10.37, 5.809, 16.571], [4.198, 7.659, 14.471], [0.346, 8.567, 16.472], [0.421, 6.55, 12.217], [1.482, 7.038, 18.26], [6.057, 1.022, 15.8], [4.171, 7.345, 17.765], [2.002, 10.168, 15.234], [2.341, 7.699, 14.696], [8.434, 2.182, 15.942]]}, "structure_after_r2SCAN": {"cell_angstrom": [10.5, 10.5, 29.0], "elements": "O Si Si Si O O O Si O O O Si Si O Si O Si Si Si O Si O O Si O O O Si Si O O O O O Si O O Si O O Si O O O O Si O O Si O O O O Si O Si O O O Si Si O O Si O O O O O O O O Hf O O Hf O O O O Hf O O Hf Hf O Hf O O O Hf O Hf O O O O O Hf O Hf O O O Hf O O Hf O O Hf Hf O O Hf O O O O Hf Hf O O O O Hf O Hf O O Hf O O O Hf O O O Hf O Hf O O Hf O Ga O Sr O Sr Sr O Ga O Sr O O O Sr O Sr", "tags": "11100011111001000110111001011001110001011000001100101011000001110010000121212211121221122211111221212111221211112122221122111122221211222222112111111111111111111", "positions_angstrom": [[10.444, 4.538, 13.096], [2.781, 3.961, 11.066], [6.772, 6.878, 9.053], [1.159, 3.825, 5.993], [6.919, 7.622, 6.008], [6.469, 1.469, 6.23], [9.88, 4.229, 9.913], [9.041, 0.908, 11.593], [7.406, 9.893, 14.119], [9.829, 0.924, 10.174], [5.138, 9.247, 10.711], [8.874, 3.632, 6.318], [10.361, 4.846, 8.493], [3.468, 3.932, 12.542], [3.841, 4.795, 5.796], [1.033, 4.197, 7.579], [7.846, 0.888, 6.907], [7.044, 1.452, 9.704], [4.466, -0.014, 9.956], [4.77, 3.497, 5.397], [8.27, 4.329, 10.138], [7.475, 0.889, 11.162], [9.165, 7.725, 13.668], [8.081, 8.376, 6.892], [1.217, 0.791, 8.229], [9.255, 2.203, 12.569], [1.856, 8.238, 7.41], [2.2, 1.08, 11.558], [0.478, 0.011, 9.446], [8.982, 2.022, 6.611], [10.392, 9.069, 8.862], [1.954, 5.279, 10.799], [5.979, 6.894, 10.445], [4.953, 7.237, 12.648], [2.26, 1.358, 7.127], [3.602, 4.779, 7.396], [3.718, 9.927, 8.62], [5.987, 9.786, 15.007], [2.317, 4.683, 5.204], [7.45, 3.02, 9.716], [9.026, 3.826, 12.949], [7.567, 8.204, 8.452], [1.594, 2.268, 5.978], [10.159, 4.002, 5.366], [4.715, 6.122, 5.475], [6.066, 3.047, 6.28], [1.922, 1.006, 13.121], [5.505, 1.121, 9.47], [0.318, 7.854, 7.886], [0.245, 6.421, 8.659], [9.342, 10.077, 12.463], [8.157, 9.908, 6.351], [1.886, 2.558, 10.937], [4.162, 3.597, 8.338], [6.258, 8.417, 15.84], [5.779, 8.052, 11.543], [7.372, 3.883, 5.756], [3.384, 2.216, 7.939], [7.768, 0.681, 8.493], [3.17, 9.232, 7.244], [5.41, 7.195, 6.485], [4.034, 3.872, 9.921], [7.777, 5.676, 9.413], [8.323, 8.945, 13.106], [5.585, 6.609, 8.0], [2.811, 0.039, 6.35], [1.466, 10.323, 10.716], [9.612, 7.793, 6.765], [8.996, 4.578, 7.641], [4.389, 8.449, 6.553], [5.712, 3.369, 7.852], [7.269, 8.452, 11.991], [4.314, -0.469, 22.869], [1.82, 8.406, 19.628], [5.787, -0.468, 21.484], [3.34, -0.374, 19.165], [3.022, 8.288, 23.241], [8.307, 6.53, 21.29], [4.55, 9.355, 14.34], [7.001, 8.274, 19.63], [0.865, 1.316, 17.701], [8.31, 3.031, 21.291], [9.344, 7.978, 18.742], [4.314, 3.031, 22.872], [6.899, 4.784, 21.776], [4.364, 8.316, 19.457], [0.687, 4.562, 17.921], [5.782, 6.532, 21.482], [0.215, 1.281, 23.292], [0.215, 8.282, 23.294], [5.883, 1.308, 17.682], [7.536, 2.57, 17.317], [8.264, 3.136, 19.067], [7.329, 1.286, 19.599], [1.839, 4.722, 19.639], [3.061, -0.468, 21.283], [5.462, 8.28, 23.297], [1.978, 1.272, 19.591], [9.566, 3.031, 22.872], [9.322, 5.088, 18.512], [1.648, 4.786, 21.77], [5.408, 5.846, 14.986], [2.013, -0.441, 17.517], [4.265, 4.999, 18.906], [1.652, 1.283, 21.769], [0.53, 6.534, 21.479], [6.826, 6.473, 17.56], [6.902, 1.281, 21.777], [2.964, 5.001, 16.0], [10.161, 2.745, 18.514], [5.745, 8.332, 17.834], [8.007, 6.428, 19.154], [5.786, 3.032, 21.485], [7.078, 4.679, 19.702], [1.651, 8.284, 21.768], [0.536, -0.467, 21.478], [0.213, 4.783, 23.295], [5.46, 4.783, 23.298], [4.533, 1.37, 19.308], [3.439, 3.1, 19.079], [9.564, 6.532, 22.872], [8.312, 10.025, 21.291], [4.771, 3.056, 17.397], [10.033, -0.126, 18.29], [2.063, 3.009, 17.574], [8.339, 9.874, 19.192], [3.059, 3.034, 21.288], [9.569, -0.471, 22.871], [8.273, 4.784, 23.245], [8.275, 1.284, 23.246], [0.608, 8.532, 17.95], [3.019, 4.788, 23.241], [4.637, 10.061, 17.582], [7.17, -0.483, 17.678], [6.9, 8.282, 21.775], [3.055, 6.541, 21.286], [0.534, 3.034, 21.479], [3.023, 1.284, 23.24], [4.311, 6.534, 22.87], [5.463, 1.281, 23.298], [3.17, 6.672, 19.152], [0.44, 1.399, 15.79], [8.273, 8.281, 23.248], [4.734, 5.131, 16.751], [8.045, 4.477, 11.752], [1.681, 6.463, 15.844], [3.721, 0.757, 11.138], [8.438, 6.264, 15.46], [8.105, 3.91, 14.28], [1.74, 3.248, 14.375], [5.625, 4.814, 12.75], [10.798, 5.145, 16.017], [4.454, 7.404, 14.428], [0.569, 8.063, 16.037], [0.856, 6.595, 12.268], [1.548, 6.566, 17.867], [5.974, 0.79, 15.641], [4.168, 7.045, 17.298], [2.059, 9.852, 14.867], [2.567, 7.274, 14.381], [8.428, 1.51, 15.212]]}, "run_times": ["melt and quench of 2 cells with the learned potential PET-MAD, 64 runs (161 atoms): 2,079 to 7,228 s each on 4 vCPUs (AMD EPYC, Intel Xeon).", "r²SCAN relaxation, 128 runs (161 atoms): 100 to 903 s each on 16 vCPUs (AMD EPYC, Intel Xeon).", "HSE06 single point, 4 runs (161 atoms): 386 to 603 s each on 16 vCPUs (AMD EPYC)."]}